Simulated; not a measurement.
{"formula": "BaPdGe", "space_group": "P2_13", "property": "orbital make-up of the electronic states", "method": {"name": "r²SCAN, with Löwdin's projections of the states", "program": "our DFT code", "known_error": "In our tests on 61 crystals, our DFT code and VASP agreed within 0.05 eV on a centre and 1 point on a share nine times in ten, but another choice of orbitals often changes a share by 10 to 60% of itself, and typically moves a centre by 0.1 eV, or by 0.3 for an early metal's d and 0.7 for a metal's p."}, "notes": ["Our DFT code projects the states on free atoms' orbitals, made orthogonal by Löwdin's method, and our own script averages over energy, so counts and shares are approximate.", "A shell's centre is the mean energy of the middle 80% of its filled states, over all its element's atoms, and its marks are the means around their 10% and 90% points. Its count includes its share of the bonds, so a formally empty shell has one too.", "Energies are from the Fermi level, and states are counted down to −12 eV, or −17 for Ba 5p, Ge 4s and Ge 4p. A shell may have gaps between its marks, so its centre is a mean and needn't be a level. Weight in a distant band can pull a mark far out, and the centre too.", "Densities of states are of both spins, and are converged to about 5%, except beside narrow peaks and in dips. Those at the Fermi level are averaged over about 0.1 eV, so beside a steep edge they take in its tail.", "The rest of the states lies in shells that aren't named, such as most elements' outer s, or in no orbital, as between the atoms. Most metals' empty p shells aren't projected on, so their neighbours' counts and shares take in part of that weight.", "The empty d shell of Ba is projected on for the shares, and not for the counts.", "The d shell of Ba is wide enough to take in part of the neighbours' states, so its weight at the Fermi level can be too high.", "These states are calculated without spin–orbit coupling, which would split Ba 5p."], "caution": "The crystal's structure or ground state is in some doubt; see the notes after the results.", "structure": {"cell": {"a": 6.806}, "sites": [["Ba", "4a", 0.1126, 0.1126, 0.1126], ["Pd", "4a", 0.8424, 0.8424, 0.8424], ["Ge", "4a", 0.409, 0.409, 0.409]], "relaxed_in": "r²SCAN", "starting_structure": "a calculated one, made by putting other elements into a structure from the Materials Project or the Crystallography Open Database and relaxing it with the learned potential PET-OMat"}, "values": {"filled_shells": {"Ba 5p": {"electrons_per_atom": 6.0, "centre_eV": -13.77, "lower_mark_eV": -14.1, "upper_mark_eV": -13.4}, "Pd 4d": {"electrons_per_atom": 9.4, "centre_eV": -3.29, "lower_mark_eV": -4.2, "upper_mark_eV": -2.2}, "Ge 4s": {"electrons_per_atom": 1.6, "centre_eV": -8.37, "lower_mark_eV": -9.0, "upper_mark_eV": -3.9}, "Ge 4p": {"electrons_per_atom": 3.3, "centre_eV": -2.22, "lower_mark_eV": -4.3, "upper_mark_eV": -0.4}}, "states_at_the_fermi_level_per_eV_per_atom": 0.22, "mean_states_per_eV_per_atom_in_ranges_from_the_fermi_level": {"−1.5 to 0 eV": 0.59, "−0.3 to 0 eV": 0.33, "0 to 0.3 eV": 0.17, "0 to 1.5 eV": 0.44}, "shares_at_the_fermi_level_percent": {"Ge 4p": 43, "Ba 5d": 32, "Pd 4d": 16, "Ge 4s": 2, "the rest": 8}, "states_at_the_fermi_level_per_eV_per_atom_of_its_element": {"Ba 5d": 0.21, "Pd 4d": 0.11, "Ge 4s": 0.013, "Ge 4p": 0.29}}, "ground_state": {"method": "r²SCAN", "program": "our DFT code", "energy_above_hull_meV_per_atom": 0, "magnetic_order": "none"}, "notes_on_the_results": {"notes": ["Within 1.5 eV of the Fermi level the density of states, per eV and atom and averaged over about 0.1 eV, is highest (0.85) at +1.25 eV. Within 1.5 eV of the Fermi level it is lowest (0.16) at +0.25 eV.", "The remaining notes are on the crystal's structure and ground state.", "Learned potentials relaxed some other structures of this formula and put them higher, and DFT didn't calculate them, so one may still be lower."]}, "run_times": {"this_property": ["Our DFT code, r²SCAN single point with density of states, 2 runs (12 atoms, 5×5×5 k-mesh, 10×10×10 k-mesh for the density of states): 32 to 35 s each on 16 vCPUs (AMD EPYC).", "Of these, the runs added for the analysis of the shells (methods run: r²SCAN) used 8.5 vCPU-minutes.", "Of these, the runs added for the analysis of the Fermi level (methods run: r²SCAN) used 9.3 vCPU-minutes.", "A calculation may also rest on runs that weren't added for it."]}}